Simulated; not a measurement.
{"formula": "Pd2Cu5Zn", "space_group": "Pbam", "property": "optical response and colour of a metal", "method": {"name": "r²SCAN", "program": "dft", "known_error": "In our tests on 21 metals, its reflectance near 633 nm missed the measured one by 4 percentage points in the median, but by 19 to 28 in copper, TiN and AuAl₂, and in an earlier test by 38 in VN."}, "notes": ["The spectrum is that of independent particles, without local fields or spin–orbit coupling. The free electrons' damping isn't calculated, but taken as 0.1 eV. The transitions between bands are smeared by 0.1 eV, and their lifetimes, which would smooth peaks and dips, are left out.", "A reflectance is a flat surface's at normal incidence, and the colour is that of its mirror reflection in daylight. They and ε are means over polarisations. The film is free-standing and has that mean ε, and the sunlight is AM1.5G. The sphere is far smaller than the wavelength, and a value for a range is a mean over photon energy.", "r²SCAN puts the filled d bands of Cu too high, so any transitions from them begin too low, in a true metal by some tenths of an eV.", "The lowest plasmon is taken as the first energy at which ε₁ rises through zero with an ε₂ under 2, or under 5 if that zero is sharp."], "values": {"unscreened_plasma_energy_of_free_electrons_eV": 5.97, "least_unscreened_plasma_energy_over_polarisations_eV": 5.9, "polarisation_of_plasmon_and_onset": "none, as they are those of the mean ε", "lowest_plasmon_eV": null, "interband_onset_eV": null, "reflectance_percent": {"450 nm": 57, "550 nm": 65, "633 nm": 71, "650 nm": 71}, "permittivity_at_633_nm": {"ε1": -14, "ε2": 15}, "interband_ε2": {"0.5 eV": 33, "0.75 eV": 33, "1 eV": 59, "1.25 eV": 40, "1.5 eV": 26, "2 eV": 14, "3 eV": 9.2, "5 eV": 5.7}, "plasmonic_quality_−ε1/ε2_at_633_nm": 0.91, "colour_CIELAB": {"L*": 84, "a*": 2, "b*": 7, "C*": 7}, "sunlight_absorbed_by_an_opaque_piece_percent": 30, "daylight_through_a_10_nm_film_percent": 30, "width_of_hyperbolic_range_eV": 0.0, "absorption_of_a_small_sphere_in_water_um2_per_um3": {"400 to 700 nm": 21, "700 to 1350 nm": 3.2}, "mean_interband_ε2_from_800_to_2500_nm": 39}, "structure": {"cell": {"a": 5.248, "b": 10.49, "c": 3.656}, "sites": [["Pd", "4g", 0.2402, 0.3773, 0], ["Cu", "2b", 0, 0, 0.5], ["Cu", "4g", 0.2379, 0.1285, 0], ["Cu", "4h", 0.0107, 0.7515, 0.5], ["Zn", "2d", 0, 0.5, 0.5]], "relaxed_in": "r²SCAN", "starting_structure": "a calculated one from the Alexandria database"}, "ground_state": {"method": "r²SCAN", "program": "dft", "energy_above_hull_meV_per_atom": 16, "magnetic_order": "none"}, "notes_on_the_results": {"notes": ["The free electrons' plasma energy is 5.97 eV (5.9 along a, 5.9 along b and 6.1 along c). The mean ε₁ first rises through zero at 8.60 eV, but with an ε₂ of 2.7 that is too damped to count as a plasmon. With such a loss a zero counts only if its width is under a fifth of its energy, and this one's width is more than that energy. The mean ε has no plasmon up to 24 eV.", "Up to 8 eV, the mean ε₂ of the transitions between bands has a local peak of 59 at 1.0 eV. It is already over 1 at 0.3 eV, the lowest energy that is looked at, so no onset is given.", "The absorption of a small sphere of it in water has no strong, clear peak between 0.5 and 5 eV, but rises to 72 μm² per μm³ by 5 eV. The sphere's plasmon needs ε₁ near −3.5 and a small ε₂."]}, "run_times": {"this_property": ["r²SCAN single point with independent-particle optics (16 atoms, 288 k-points, 144-point k-mesh for the optics, 230 bands, k·p interpolation between the k-points): 2.1 min on 4 vCPUs (AMD EPYC)."]}}